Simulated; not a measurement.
{"formula": "Pr2SnS5", "space_group": "Pbam", "property": "refractive index and optical absorption", "method": {"name": "r²SCAN by independent particles, moved to HSE06's gap, without excitons, local fields, phonons or spin–orbit coupling", "program": "our DFT code"}, "notes": ["Spin–orbit coupling, which is left out, may lower the onsets.", "The onsets share the error of HSE06's gap. In our tests on six semiconductors with 4f electrons in the core, HSE06's gap was narrower than the measured one, mostly an edge of absorption, by 0.35 eV on average and by up to 0.6.", "The remaining notes are on the crystal's structure and ground state.", "Pr is calculated as trivalent, with its 4f electrons held in the core, so their moment and levels are left out. Its PAW file is pslibrary's, regenerated with an added f projector that was set by agreement with VASP.", "The ground state's band edges weren't searched for again with spin–orbit coupling, so its gap with that may be too wide. The ground state's two gaps alone don't show whether spin–orbit coupling has inverted the bands.", "The ground state's values with spin–orbit coupling are our DFT code's without it, plus the changes that VASP finds in r²SCAN, since our DFT code can't add it with our PAW files that hold 4f electrons in the core."], "caution": "Some of these results are doubtful; see the notes after them.", "values": {"refractive_index_at_long_wavelengths": 2.97, "electronic_permittivity": 8.85, "refractive_index_at_589_nm": 3.1, "refractive_index_at_589_nm_by_polarisation": {"along a": 3.23, "along b": 3.03, "along c": 3.05}, "birefringence_at_long_wavelengths": 0.059, "birefringence_at_589_nm": 0.201, "abbe_number": null, "onset_of_direct_absorption_at_1_per_μm_eV": 0.75, "onset_above_band_gap_eV": 0.17, "onset_of_direct_absorption_at_10_per_μm_eV": 2.39, "direct_absorption_at_589_nm_per_μm": 5.4, "efficiency_of_an_ideal_solar_cell_0.5_μm_thick_by_direct_absorption_percent": 15.5}, "structure": {"cell": {"a": 7.935, "b": 11.381, "c": 3.97}, "sites": [["Pr", "4g", 0.0603, 0.3293, 0], ["Sn", "2b", 0, 0, 0.5], ["S", "2d", 0, 0.5, 0.5], ["S", "4g", 0.1811, 0.0776, 0], ["S", "4h", 0.1532, 0.8017, 0.5]], "relaxed_in": "r²SCAN", "starting_structure": "a measured one from the Crystallography Open Database"}, "ground_state": {"method": "r²SCAN", "program": "our DFT code", "energy_above_hull_meV_per_atom": 0, "magnetic_order_without_4f_moments": "none"}, "notes_on_the_results": {"notes": ["Every transition is moved up by 0.45 eV, which makes the least direct gap 0.71 eV, as in HSE06. The band gap in HSE06 is 0.58 eV, and without phonons nothing is absorbed between the two.", "The transition across r²SCAN's least direct gap, at Γ, is weak: its Kane energy 2|p|²/m is 0.58 eV, as a mean over polarisations (1.7 along a, 0.00 along b and 0.00 along c). The first transition at that point whose mean Kane energy is 1 eV or more lies 2.79 eV higher.", "Some polarisation reaches 1 per μm at 0.71 eV, and at 1.12 eV all of them do, a spread of 0.40 eV. By axis, it is first reached at 0.71 eV along a, 0.98 eV along b and 1.12 eV along c.", "Up to 8 eV, the mean ε₂, smoothed, has a peak of 12 at 6.2 eV.", "Light of 589 nm lies above the direct gap, so the index there is the real part of a complex one, which we haven't tested and which can change fast with the wavelength. The mean index rises by 0.0379 from 656 to 486 nm, for an Abbe number of 55.6, which doesn't count, since the crystal absorbs at or near those wavelengths.", "Sunlight (AM1.5G) offers 63.3 mA/cm² above the band gap of 0.58 eV, of which a film 500 nm thick on a mirror, with no reflection at its front, absorbs 54.3 by direct transitions. With only the radiative loss of a perfect absorber with that gap, a film's efficiency would be 15.5%. That is as uncertain as the absorption near the edge.", "The shift exceeds the gap that it corrects, so the strength of the absorption near the edge is uncertain. The 4f electrons of Pr are held in the core, so every transition from or to them is missing, and the real crystal can absorb light below these onsets.", "The remaining notes are on the crystal's structure and ground state.", "In r²SCAN, a gap as narrow as this crystal's is often half the real one, or less."], "on_the_method": {"known_error": "We have no test with 4f electrons held in the core, and in our tests on 54 other crystals with direct gaps over 1.2 eV, it missed the refractive index measured below the gap by 3% on average."}}, "run_times": {"this_property": ["Our DFT code, HSE06 single point with band energies, 2 runs (16 atoms, 48 k-points): 2.4 min (bands at 1 k-point) and 3.9 min (bands at 4 k-points) on 16 vCPUs (AMD EPYC).", "Our DFT code, r²SCAN single point with independent-particle optics, 2 runs (16 atoms, 135 k-points): 20 s (1 k-point for the optics, 40 empty bands) and 6.7 min (88 empty bands) on 4 vCPUs (AMD EPYC).", "Together these used 2.1 vCPU-hours."]}}